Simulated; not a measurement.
{"formula": "Zn(N3)2", "space_group": "P2_1/c", "property": "spin–orbit splittings at the band edges", "method": {"name": "r²SCAN with spin–orbit coupling", "program": "dft", "known_error": "In our tests on 11 semiconductors with no atom heavier than tellurium, r²SCAN's split-off energies were typically 5% under the measured ones (in Carrier and Wei, arXiv:cond-mat/0403409), while its gaps are usually too narrow, and its spin splittings have had only one test against measurement (Sakano et al., arXiv:1205.3005)."}, "notes": ["The bands, and so the gap, were made self-consistent with spin–orbit coupling, with no atom moved.", "The crystal has an inversion, which with time reversal keeps every level twofold, so no band's spins are split.", "Coordinates of k are in the reciprocal axes of the conventional cell.", "The remaining notes are on the crystal's structure and ground state.", "r²SCAN makes azides too stable beside N₂. So an azide can seem stable though the real one would release energy by giving off N₂.", "The gap in r²SCAN+rVV10 is typically 20 to 30% too narrow, by our tests."], "structure": {"cell": {"a": 3.434, "b": 16.054, "c": 7.274, "beta": 111.31}, "sites": [["Zn", "4e", 0.0559, 0.0847, 0.1026], ["N", "4e", 0.1604, 0.5378, 0.6741], ["N", "4e", 0.1965, 0.74, 0.6392], ["N", "4e", 0.2962, 0.7016, 0.2325], ["N", "4e", 0.3633, 0.0961, 0.5355], ["N", "4e", 0.3938, 0.6386, 0.3318], ["N", "4e", 0.4065, 0.5677, 0.8234]], "relaxed_in": "r²SCAN+rVV10", "starting_structure": "a calculated one from the Materials Project"}, "values": {"r²SCAN_gap_without_the_coupling_eV": 3.86, "r²SCAN_gap_with_the_coupling_eV": 3.86, "valence_top_at": "near k = (0.01, 0, −0.37)", "conduction_bottom_at": "near k = (0.51, 0, −0.12)", "valence_spin_splitting_meV": 0, "valence_spin_splitting_coefficient_α_eV_Å": 0, "conduction_spin_splitting_meV": 0, "conduction_spin_splitting_coefficient_α_eV_Å": 0}, "ground_state": {"method": "r²SCAN+rVV10", "program": "dft", "energy_above_hull_meV_per_atom": 405, "magnetic_order": "none"}, "notes_on_the_results": {"notes": ["Without the coupling, neither edge is a threefold level that lies clear of the other bands, so no split-off energy is given."]}, "run_times": {"this_property": ["r²SCAN single point (28 atoms, 28 k-points): 25 s on 4 vCPUs (Intel Xeon).", "r²SCAN single point (28 atoms, 120 k-points): 17 s on 16 vCPUs (AMD EPYC).", "r²SCAN single point with band energies, 2 runs (28 atoms, 28 k-points): 12 s (bands at 36 k-points) and 24 s (bands at 75 k-points) on 16 vCPUs.", "r²SCAN single point with band energies (28 atoms, 28 k-points, bands at 10 k-points): 16 s on 4 vCPUs (AMD EPYC).", "r²SCAN+SOC single point with band energies (28 atoms, 28 k-points, with a search for the band edges): 13 min on 16 vCPUs (AMD EPYC).", "Together these used 3.7 vCPU-hours."]}}